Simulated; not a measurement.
{"material": "Ti₅Si₃ on AlN(000-1)", "family": "contacts to nitride semiconductors", "design": {"semiconductor": "AlN", "face": "(000-1)", "contact": "Ti5Si3"}, "name": "Ti₅Si₃ on AlN(000-1)", "semiconductor": "AlN", "semiconductor_face": "(000-1)", "contact": "Ti5Si3", "contact_structure": "Mn₅Si₃ type", "contact_space_group": "P6_3/mcm", "spin": "none, so any magnetic order is left out", "terminating_element": null, "segregated_element": null, "method": "Periodic cells of alternating semiconductor and contact, each with two interfaces and its own orientation of the contact, which takes the strain. The learned potential PET-MAD chose each cell's endings and arrangement. Our DFT code then relaxed all but the semiconductor's middle in r²SCAN (PAW, 480 eV). A barrier joins r²SCAN's Fermi level to the bulk's HSE06 band edges through the electrostatic potential in that middle, with spin–orbit coupling in the valence edge. It is the named face's, and the interface energy is the mean of that face's and the opposite one's. The interface energy is against the bulk semiconductor and the strained contact, whose strain energy is the learned potential's, at the chemical potentials given, which are in the middle of any range that is left free, and against the pure element for any added atoms. That with no reservoir has each cell at the potentials that favour it least, of those that the two crystals allow. A relaxation has settled once its forces are under 0.12 eV/Å and the next step promises under 0.03 eV, or once they are under 0.35 eV/Å and two steps have gained under 0.03 eV.", "check_against_measurements": {"summary": "This method failed its comparison with measurements on such contacts. Against published electron barriers of 13 contacts on GaN and AlN, it was 1.16 eV off (root mean square), though studies of n-type and p-type layers differ by more than that among themselves. Within one study, the difference between two contacts was 1.00 eV off, which is worse than the 0.42 eV of predicting none. AlGaN₂, BN, most compounds and interface energies are unchecked. That comparison came before the search was made to favour stoichiometric faces, and a rerun of most of its cases was still worse than predicting none. The calculated gaps of GaN and AlN are 3.15 and 5.61 eV, against a measured 3.43 (Liu et al., MRS Proceedings) and 6.02 (Physical Review B 82, 075208, 2010). So these values are this method's, and aren't known to be a real contact's.", "properties": {}}, "notes": ["with one cell, the barrier is that of the arrangement found, and another search could give a different one", "on this polar face the barrier is rough, as the potential's slope in the semiconductor's middle is followed in a straight line to the face", "every interface is clean and at 0 K; the search lets the outer 3 to 4 Å of each crystal mix, which for a reactive metal can take up most or all of the contact, as that may be only 11 Å thick", "the search is short and can miss the lowest arrangement, and the barriers have no image lowering or band bending", "the k-mesh is shifted to leave out the zone's centre, so states at a band's very edge aren't sampled; a negative barrier means that the Fermi level lies in the band, and its size is rough", "VASP supplied the band edges' small steps from the k-mesh to the true extrema, and the spin–orbit shift", "in choosing the cells, any more or less N than a stoichiometric face has was priced at whichever end of the semiconductor's range of chemical potentials favours it least", "the search could add or remove outer atoms, so the element that meets the contact needn't be the one that usually ends this face"], "electron_barrier_eV": 2.31, "hole_barrier_eV": 3.3, "hse06_band_gap_eV": 5.61, "interface_energy_J_per_m2": 2.44, "interface_energy_with_no_reservoir_J_per_m2": 2.59, "values_are": "means over the cells", "cells_without_a_result": 0, "barrier_standard_error_eV": 0.27, "barrier_standard_error_is": "from the 0.27 eV by which such a contact's cells usually scatter", "chemical_potentials_against_the_elements_eV": {"Al": -1.63, "N": -1.63, "Ti": -0.65, "Si": -1.08}, "cells": [{"contact_face": "(11-20)", "contact_strains_percent": [5.3, -3.7], "area_angstrom2": 66.8, "formula": "Al73N73Si18Ti32", "electron_barrier_eV": 2.31, "hole_barrier_eV": 3.3, "interface_energy_J_per_m2": 2.44, "rough_electron_barrier_at_the_opposite_face_eV": 2.2, "k_mesh": [6, 2, 1], "largest_force_eV_per_angstrom": 0.075, "relaxation_settled": true, "thickest_mixed_layer_angstrom": 0.9, "contact_atoms": 50, "contact_atoms_over_3.6_angstrom_from_the_semiconductors": 27, "structure_from_the_learned_potential": {"lattice_angstrom": [[4.659, 2.69, 0.0], [-6.212, 10.759, 0.0], [-3.454, 3.382, 34.957]], "species": ["Ti", "Ti", "Ti", "Ti", "Si", "Ti", "Ti", "Si", "Si", "Ti", "Ti", "Si", "Si", "Ti", "Ti", "Si", "Al", "Al", "Al", "Al", "Al", "Al", "Al", "Al", "N", "N", "N", "N", "N", "N", "N", "N", "Al", "Al", "Al", "Al", "Al", "Al", "Al", "Al", "N", "N", "N", "N", "N", "N", "N", "N", "Al", "Al", "Al", "Al", "Al", "Al", "Al", "Al", "N", "N", "N", "N", "N", "N", "N", "N", "Al", "Al", "Al", "Al", "Al", "Al", "Al", "Al", "N", "N", "N", "N", "N", "N", "N", "N", "Al", "Al", "Al", "Al", "Al", "Al", "Al", "Al", "N", "N", "N", "N", "N", "N", "N", "N", "Al", "Al", "Al", "Al", "Al", "Al", "Al", "Al", "N", "N", "N", "N", "N", "N", "N", "N", "Al", "Al", "Al", "Al", "Al", "Al", "Al", "Al", "N", "N", "N", "N", "N", "N", "N", "N", "Al", "Al", "Al", "Al", "Al", "Al", "Al", "Al", "N", "N", "N", "N", "N", "N", "N", "N", "Al", "Al", "Al", "Al", "Al", "Al", "Al", "Al", "N", "N", "N", "N", "N", "N", "N", "N", "Ti", "Ti", "Al", "Ti", "Ti", "Ti", "Ti", "N", "Si", "Ti", "Ti", "Si", "Si", "Ti", "Ti", "Si", "Si", "Ti", "Ti", "Si", "Ti", "Ti", "Ti", "Ti", "Si", "Ti", "Ti", "Si", "Si", "Ti", "Ti", "Si", "Si", "Ti", "Ti", "Si"], "cartesian_positions_angstrom": [[0.876, 4.713, -14.934], [-3.244, 11.852, -14.937], [-5.57, 10.482, -14.925], [-1.473, 3.385, -14.922], [0.725, 2.212, -14.258], [-0.773, 10.358, -14.054], [0.822, 7.602, -14.044], [-3.526, 9.723, -13.443], [-1.108, 5.532, -13.442], [3.045, 3.55, -13.08], [-2.38, 7.592, -12.855], [1.788, 5.661, -12.62], [-1.964, 12.17, -12.623], [1.508, 0.927, -12.337], [0.0, 3.529, -12.336], [-0.116, 8.91, -12.159], [0.016, 5.468, -10.331], [-3.019, 10.727, -10.33], [1.588, 2.709, -10.296], [-1.62, 13.385, -10.272], [3.018, 5.352, -10.269], [1.523, 8.117, -10.223], [-4.63, 8.018, -10.218], [-1.473, 8.112, -10.105], [-4.653, 11.611, -9.836], [-0.036, 3.613, -9.833], [-1.55, 6.286, -9.696], [-3.093, 8.962, -9.696], [3.102, 3.582, -9.652], [-1.516, 11.614, -9.634], [1.536, 6.327, -9.634], [0.039, 8.986, -9.443], [-4.658, 11.641, -7.813], [-0.012, 3.594, -7.812], [-3.11, 8.969, -7.728], [-1.553, 6.271, -7.728], [3.106, 3.586, -7.743], [-1.542, 11.644, -7.72], [1.548, 6.291, -7.72], [0.016, 8.974, -7.592], [1.535, 2.678, -7.248], [-3.115, 10.766, -7.198], [0.009, 0.002, -7.208], [-1.546, 2.695, -7.208], [0.001, 5.368, -7.197], [-1.568, 8.06, -7.152], [-4.65, 8.094, -7.125], [-3.079, 5.373, -7.124], [-4.658, 8.086, -5.228], [-3.112, 10.766, -5.266], [1.569, 8.061, -5.228], [-1.561, 8.064, -5.238], [3.112, 5.378, -5.276], [0.004, 5.369, -5.266], [0.003, 0.005, -5.276], [1.545, 2.685, -5.292], [-1.562, 11.664, -4.692], [1.549, 0.901, -4.699], [0.002, 8.966, -4.693], [-3.103, 8.977, -4.679], [1.556, 6.263, -4.692], [-1.542, 6.272, -4.679], [3.1, 3.582, -4.715], [0.002, 3.58, -4.699], [-1.553, 11.656, -2.781], [1.553, 0.897, -2.781], [0.0, 8.966, -2.781], [-3.106, 8.966, -2.781], [1.553, 6.276, -2.781], [-1.553, 6.276, -2.781], [3.106, 3.586, -2.781], [0.0, 3.586, -2.781], [-4.659, 8.069, -2.193], [-3.106, 10.759, -2.193], [1.553, 8.069, -2.193], [-1.553, 8.069, -2.193], [3.106, 5.38, -2.193], [0.0, 5.38, -2.193], [0.0, 0.0, -2.193], [1.553, 2.69, -2.193], [-4.659, 8.069, -0.294], [-3.106, 10.759, -0.294], [1.553, 8.069, -0.294], [-1.553, 8.069, -0.294], [3.106, 5.38, -0.294], [0.0, 5.38, -0.294], [0.0, 0.0, -0.294], [1.553, 2.69, -0.294], [-1.553, 11.656, 0.294], [1.553, 0.897, 0.294], [0.0, 8.966, 0.294], [-3.106, 8.966, 0.294], [1.553, 6.276, 0.294], [-1.553, 6.276, 0.294], [3.106, 3.586, 0.294], [0.0, 3.586, 0.294], [-1.553, 11.656, 2.193], [1.553, 0.897, 2.193], [0.0, 8.966, 2.193], [-3.106, 8.966, 2.193], [1.553, 6.276, 2.193], [-1.553, 6.276, 2.193], [3.106, 3.586, 2.193], [0.0, 3.586, 2.193], [-4.659, 8.069, 2.781], [-3.106, 10.759, 2.781], [1.553, 8.069, 2.781], [-1.553, 8.069, 2.781], [3.106, 5.38, 2.781], [0.0, 5.38, 2.781], [0.0, 0.0, 2.781], [1.553, 2.69, 2.781], [-4.657, 8.067, 4.67], [-3.107, 10.76, 4.662], [1.559, 8.072, 4.668], [-1.552, 8.068, 4.676], [3.105, 5.381, 4.67], [0.0, 5.38, 4.676], [-0.001, -0.001, 4.683], [1.553, 2.688, 4.662], [-1.557, 11.643, 5.281], [1.561, 0.901, 5.286], [0.006, 8.963, 5.279], [-3.108, 8.973, 5.281], [1.554, 6.282, 5.279], [-1.553, 6.276, 5.3], [3.093, 3.588, 5.281], [0.005, 3.58, 5.281], [1.558, 6.293, 7.157], [0.016, 8.962, 7.157], [-1.562, 11.628, 7.16], [3.078, 3.593, 7.16], [0.015, 3.57, 7.161], [-3.113, 8.988, 7.16], [1.566, 0.905, 7.17], [-1.555, 6.275, 7.194], [4.652, 2.685, 7.681], [-1.559, 8.1, 7.763], [0.024, 5.359, 7.763], [-1.553, 2.705, 7.769], [-4.646, 8.062, 7.769], [1.549, 8.067, 7.829], [-3.119, 10.763, 7.859], [1.55, 2.676, 7.859], [4.607, 2.659, 9.493], [0.052, 5.336, 9.614], [-1.564, 8.135, 9.615], [0.01, 10.737, 9.631], [3.092, 5.397, 9.631], [-3.092, 5.387, 9.74], [-3.104, 10.788, 9.786], [1.58, 2.676, 9.786], [-1.482, 6.316, 10.119], [3.155, 3.618, 10.218], [-1.499, 11.681, 10.218], [-0.012, 8.977, 10.336], [1.557, 6.259, 10.336], [-0.022, 3.556, 10.393], [-3.142, 8.961, 10.395], [1.423, 0.821, 10.411], [-5.151, 9.861, 11.834], [-0.241, 1.369, 11.834], [-0.85, 6.679, 11.832], [-0.296, 4.144, 12.389], [-2.77, 8.432, 12.393], [-0.192, 9.36, 12.387], [1.797, 5.915, 12.388], [-2.275, 13.03, 12.708], [-2.575, 5.688, 13.33], [2.158, 2.905, 13.482], [-2.611, 11.177, 13.485], [-0.916, 2.384, 14.079], [-4.608, 8.771, 14.082], [-0.232, 7.037, 14.262], [0.37, 0.214, 14.473], [0.94, 4.866, 14.727], [-1.524, 9.14, 14.731], [-3.407, 6.928, 15.402], [-1.911, 4.345, 15.399], [2.655, 1.531, 15.552], [-1.278, 11.238, 16.292], [0.52, 2.761, 16.272], [-3.558, 9.827, 16.274], [2.882, 4.032, 16.287], [-5.75, 11.024, 17.121], [0.386, 5.639, 17.138], [-1.136, 8.269, 17.141], [-1.476, 3.476, 17.77], [-3.939, 7.742, 17.775], [-3.464, 12.342, 18.141], [-2.71, 5.607, 18.146], [-2.244, 10.212, 18.531], [1.515, 3.708, 18.527], [-0.33, 1.548, 19.151], [-5.034, 9.7, 19.156], [-0.363, 6.96, 19.201]]}, "structure_relaxed_in_r2scan": {"lattice_angstrom": [[4.659, 2.69, 0.0], [-6.212, 10.759, 0.0], [-3.62, 3.29, 34.902]], "species": ["Ti", "Ti", "Ti", "Ti", "Si", "Ti", "Ti", "Si", "Si", "Ti", "Ti", "Si", "Si", "Ti", "Ti", "Si", "Al", "Al", "Al", "Al", "Al", "Al", "Al", "Al", "N", "N", "N", "N", "N", "N", "N", "N", "Al", "Al", "Al", "Al", "Al", "Al", "Al", "Al", "N", "N", "N", "N", "N", "N", "N", "N", "Al", "Al", "Al", "Al", "Al", "Al", "Al", "Al", "N", "N", "N", "N", "N", "N", "N", "N", "Al", "Al", "Al", "Al", "Al", "Al", "Al", "Al", "N", "N", "N", "N", "N", "N", "N", "N", "Al", "Al", "Al", "Al", "Al", "Al", "Al", "Al", "N", "N", "N", "N", "N", "N", "N", "N", "Al", "Al", "Al", "Al", "Al", "Al", "Al", "Al", "N", "N", "N", "N", "N", "N", "N", "N", "Al", "Al", "Al", "Al", "Al", "Al", "Al", "Al", "N", "N", "N", "N", "N", "N", "N", "N", "Al", "Al", "Al", "Al", "Al", "Al", "Al", "Al", "N", "N", "N", "N", "N", "N", "N", "N", "Al", "Al", "Al", "Al", "Al", "Al", "Al", "Al", "N", "N", "N", "N", "N", "N", "N", "N", "Ti", "Ti", "Al", "Ti", "Ti", "Ti", "Ti", "N", "Si", "Ti", "Ti", "Si", "Si", "Ti", "Ti", "Si", "Si", "Ti", "Ti", "Si", "Ti", "Ti", "Ti", "Ti", "Si", "Ti", "Ti", "Si", "Si", "Ti", "Ti", "Si", "Si", "Ti", "Ti", "Si"], "cartesian_positions_angstrom": [[0.956, 4.752, -14.964], [-3.172, 11.901, -14.963], [-5.499, 10.552, -14.889], [-1.376, 3.41, -14.889], [0.825, 2.27, -14.211], [-0.661, 10.438, -14.01], [0.943, 7.657, -14.012], [-3.413, 9.831, -13.397], [-0.958, 5.577, -13.398], [3.184, 3.632, -13.058], [-2.247, 7.669, -13.018], [1.81, 5.648, -12.645], [-1.968, 12.193, -12.644], [1.536, 0.933, -12.276], [0.023, 3.554, -12.276], [-0.081, 8.918, -12.164], [0.006, 5.476, -10.352], [-3.019, 10.716, -10.352], [1.59, 2.711, -10.287], [-1.64, 13.409, -10.3], [3.028, 5.324, -10.3], [1.54, 8.108, -10.26], [-4.632, 8.038, -10.26], [-1.523, 8.086, -10.204], [-4.65, 11.612, -9.807], [-0.034, 3.616, -9.807], [-1.552, 6.281, -9.663], [-3.101, 8.964, -9.663], [3.092, 3.579, -9.602], [-1.521, 11.625, -9.641], [1.542, 6.319, -9.64], [0.016, 8.975, -9.513], [-4.658, 11.638, -7.836], [-0.015, 3.596, -7.836], [-3.107, 8.968, -7.754], [-1.552, 6.274, -7.753], [3.104, 3.585, -7.737], [-1.542, 11.643, -7.755], [1.547, 6.292, -7.754], [0.008, 8.971, -7.663], [1.528, 2.675, -7.221], [-3.114, 10.768, -7.183], [0.011, -0.001, -7.188], [-1.549, 2.699, -7.188], [0.003, 5.368, -7.183], [-1.562, 8.064, -7.143], [-4.652, 8.084, -7.13], [-3.09, 5.378, -7.131], [-4.658, 8.079, -5.248], [-3.111, 10.765, -5.277], [1.562, 8.065, -5.248], [-1.558, 8.066, -5.253], [3.11, 5.384, -5.282], [0.002, 5.372, -5.277], [0.006, 0.001, -5.282], [1.54, 2.683, -5.297], [-1.558, 11.661, -4.68], [1.551, 0.899, -4.684], [0.002, 8.967, -4.676], [-3.104, 8.974, -4.672], [1.554, 6.269, -4.68], [-1.545, 6.273, -4.672], [3.1, 3.583, -4.704], [0.001, 3.584, -4.684], [-1.553, 11.656, -2.781], [1.553, 0.897, -2.781], [0.0, 8.966, -2.781], [-3.106, 8.966, -2.781], [1.553, 6.276, -2.781], [-1.553, 6.276, -2.781], [3.106, 3.586, -2.781], [0.0, 3.586, -2.781], [-4.659, 8.069, -2.193], [-3.106, 10.759, -2.193], [1.553, 8.069, -2.193], [-1.553, 8.069, -2.193], [3.106, 5.38, -2.193], [0.0, 5.38, -2.193], [0.0, 0.0, -2.193], [1.553, 2.69, -2.193], [-4.659, 8.069, -0.294], [-3.106, 10.759, -0.294], [1.553, 8.069, -0.294], [-1.553, 8.069, -0.294], [3.106, 5.38, -0.294], [0.0, 5.38, -0.294], [0.0, 0.0, -0.294], [1.553, 2.69, -0.294], [-1.553, 11.656, 0.294], [1.553, 0.897, 0.294], [0.0, 8.966, 0.294], [-3.106, 8.966, 0.294], [1.553, 6.276, 0.294], [-1.553, 6.276, 0.294], [3.106, 3.586, 0.294], [0.0, 3.586, 0.294], [-1.553, 11.656, 2.193], [1.553, 0.897, 2.193], [0.0, 8.966, 2.193], [-3.106, 8.966, 2.193], [1.553, 6.276, 2.193], [-1.553, 6.276, 2.193], [3.106, 3.586, 2.193], [0.0, 3.586, 2.193], [-4.659, 8.069, 2.781], [-3.106, 10.759, 2.781], [1.553, 8.069, 2.781], [-1.553, 8.069, 2.781], [3.106, 5.38, 2.781], [0.0, 5.38, 2.781], [0.0, 0.0, 2.781], [1.553, 2.69, 2.781], [-4.658, 8.066, 4.681], [-3.106, 10.76, 4.671], [1.56, 8.074, 4.681], [-1.552, 8.068, 4.688], [3.104, 5.382, 4.681], [-0.001, 5.381, 4.688], [-0.004, -0.002, 4.698], [1.553, 2.689, 4.67], [-1.556, 11.641, 5.269], [1.561, 0.901, 5.265], [0.006, 8.962, 5.266], [-3.108, 8.973, 5.266], [1.552, 6.283, 5.266], [-1.55, 6.278, 5.294], [3.092, 3.591, 5.269], [0.005, 3.581, 5.266], [1.56, 6.29, 7.164], [0.016, 8.965, 7.164], [-1.562, 11.626, 7.172], [3.076, 3.593, 7.172], [0.015, 3.573, 7.163], [-3.11, 8.986, 7.163], [1.57, 0.907, 7.165], [-1.553, 6.276, 7.214], [4.658, 2.689, 7.642], [-1.556, 8.103, 7.746], [0.028, 5.36, 7.746], [-1.548, 2.707, 7.742], [-4.642, 8.065, 7.742], [1.544, 8.065, 7.791], [-3.123, 10.757, 7.821], [1.543, 2.676, 7.821], [4.614, 2.664, 9.472], [0.057, 5.344, 9.633], [-1.556, 8.136, 9.633], [0.015, 10.745, 9.631], [3.101, 5.4, 9.631], [-3.093, 5.387, 9.728], [-3.114, 10.785, 9.786], [1.571, 2.67, 9.786], [-1.488, 6.314, 10.076], [3.153, 3.607, 10.146], [-1.512, 11.686, 10.146], [0.002, 8.988, 10.283], [1.573, 6.267, 10.283], [-0.017, 3.564, 10.365], [-3.134, 8.962, 10.364], [1.426, 0.823, 10.348], [-5.233, 9.842, 11.815], [-0.305, 1.306, 11.816], [-0.935, 6.633, 11.835], [-0.343, 4.109, 12.372], [-2.825, 8.407, 12.371], [-0.242, 9.313, 12.33], [1.733, 5.893, 12.33], [-2.37, 12.977, 12.697], [-2.642, 5.647, 13.308], [2.055, 2.825, 13.477], [-2.737, 11.126, 13.477], [-1.032, 2.307, 14.045], [-4.729, 8.713, 14.045], [-0.21, 7.051, 14.287], [0.273, 0.158, 14.484], [0.908, 4.855, 14.709], [-1.554, 9.118, 14.708], [-3.486, 6.915, 15.352], [-1.966, 4.282, 15.352], [2.526, 1.458, 15.534], [-1.378, 11.233, 16.268], [0.422, 2.742, 16.249], [-3.626, 9.753, 16.249], [2.827, 3.949, 16.269], [-5.767, 11.016, 17.117], [0.297, 5.568, 17.121], [-1.241, 8.232, 17.12], [-1.618, 3.417, 17.722], [-4.062, 7.649, 17.721], [-3.507, 12.321, 18.132], [-2.791, 5.561, 18.123], [-2.295, 10.192, 18.508], [1.467, 3.675, 18.51], [-0.423, 1.531, 19.122], [-5.098, 9.626, 19.121], [-0.453, 6.911, 19.159]]}}], "notes_on_the_results": {"notes": ["the search could add or remove atoms at the chemical potentials given, as if from a reservoir, and the interface energy includes what that gained; had the two crystals been their only source, with pure elements left over, the same cells would give 2.59 J/m², or less if those elements reacted in turn"]}, "run_times": ["structure search with the learned potential PET-MAD (196 atoms): 739 s on 16 vCPUs (Intel Xeon).", "r²SCAN relaxation in our DFT code (196 atoms): 799 s on 16 vCPUs (Intel Xeon).", "r²SCAN single point in our DFT code (196 atoms): 1,303 s on 16 vCPUs (AMD EPYC)."]}